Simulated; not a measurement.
{"formula": "CaCN2", "space_group": "R-3m", "property": "shifts of the vibrations at Γ with pressure", "method": {"name": "harmonic modes at Γ, from force constants by perturbation theory in r²SCAN, in cells with 2% less and more volume, with the shape and atoms relaxed", "program": "Our DFT code, with our own scripts for the modes and their slopes", "known_error": "In our tests on 14 insulators without moments, half of 62 measured slopes, all under 10 cm⁻¹ per GPa, were met within 0.4, and nine in ten within 1.1."}, "notes": ["A Grüneisen parameter is −d ln ν/d ln V, and a slope is that times the frequency over the bulk modulus, both at zero pressure and 0 K.", "Polar modes are taken at their transverse frequencies.", "In our tests, two codes' Grüneisen parameters differed by up to 0.15 for lines above 170 cm⁻¹, and mostly by up to 0.4 for those from 90 to 150, and none under 90 was compared.", "The remaining notes are on the crystal's structure and ground state.", "The gap in r²SCAN is typically 20 to 30% too narrow, by our tests."], "values": {"highest_mode_slope_cm-1_per_GPa": 8.9, "highest_mode_gruneisen_parameter": 0.3, "least_gruneisen_parameter_of_modes_from_50_cm-1": -0.08, "modes": [{"frequency_cm-1": 249, "symmetry": "Eg", "allowed_in": "Raman", "gruneisen_parameter": 1.43, "slope_cm-1_per_GPa": 5.1, "kinetic_energy_and_motion": "N 100%; turns CN₂ groups"}, {"frequency_cm-1": 257, "symmetry": "Eu", "allowed_in": "infrared", "gruneisen_parameter": 2.33, "slope_cm-1_per_GPa": 8.5, "kinetic_energy_and_motion": "Ca 50%, N 32%, C 19%"}, {"frequency_cm-1": 281, "symmetry": "A2u", "allowed_in": "infrared", "gruneisen_parameter": 1.73, "slope_cm-1_per_GPa": 6.9, "kinetic_energy_and_motion": "Ca 50%, N 37%"}, {"frequency_cm-1": 665, "symmetry": "Eu", "allowed_in": "infrared", "gruneisen_parameter": -0.08, "slope_cm-1_per_GPa": -0.8, "kinetic_energy_and_motion": "C 66%, N 33%; bends CN₂ groups"}, {"frequency_cm-1": 1322, "symmetry": "A1g", "allowed_in": "Raman", "gruneisen_parameter": 0.29, "slope_cm-1_per_GPa": 5.4, "kinetic_energy_and_motion": "N 100%; stretches C–N symmetrically"}, {"frequency_cm-1": 2070, "symmetry": "A2u", "allowed_in": "infrared", "gruneisen_parameter": 0.3, "slope_cm-1_per_GPa": 8.9, "kinetic_energy_and_motion": "C 72%, N 28%; stretches C–N antisymmetrically"}], "bulk_modulus_GPa": 70, "percent_change_of_axes_for_1_percent_of_volume": {"a": 0.46, "c": 0.09}}, "structure": {"cell": {"a": 3.683, "c": 14.795}, "sites": [["Ca", "3a", 0, 0, 0], ["C", "3b", 0, 0, 0.5], ["N", "6c", 0, 0, 0.417]], "relaxed_in": "r²SCAN", "starting_structure": "a measured one from the Crystallography Open Database"}, "measured": ["The measured highest infrared-active phonon that isn't an LO mode is 2031 cm⁻¹, by infrared spectroscopy, on a powder in a KBr pellet (Reckeweg and DiSalvo, Zeitschrift für Naturforschung B, 2008).", "A measured frequency includes anharmonicity, which a harmonic one leaves out, and a mode that the measurement doesn't see can lie higher."], "ground_state": {"method": "r²SCAN", "program": "our DFT code", "energy_above_hull_meV_per_atom": 0, "magnetic_order": "none"}, "repeats": [{"of": "the vibrations' shifts with pressure", "report": ["The three cells' force constants were calculated again, by displacements in VASP with r²SCAN, which gives a Grüneisen parameter of −0.08 at 667 cm⁻¹, 0.29 at 1321 cm⁻¹ and 0.31 at 2072 cm⁻¹. The strained cells and the bulk modulus are the first calculation's, and weren't repeated."]}], "notes_on_the_results": {"notes": ["A separate calculation of its harmonic spectrum, by frozen waves, found no imaginary mode at its own wavevectors."]}, "run_times": {"this_property": ["Our DFT code, r²SCAN relaxation in a fixed cell, 5 runs (4 atoms, 700 k-points): from 5 s (3 steps) to 13 s (2 steps) on 4 vCPUs (Intel Xeon), summing to 47 s.", "Our DFT code, r²SCAN DFPT Γ-point phonons with their ground state, 3 runs (4 atoms, 196 k-points): 21 s each on 4 vCPUs (Intel Xeon), summing to 63 s.", "Together these used 7.3 vCPU-minutes."]}}